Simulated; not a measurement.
{"series": "F atoms in place of O in amorphous In–Ga–Zn oxide (In:Ga:Zn = 1:3:2)", "what_changes": "the site, named by the metals about the O that was taken out", "about": "These values are gathered from the members' own records, and the series may have further members that aren't given here. A pair of members is compared in the methods that have both. The methods disagree on it if two put it in opposite orders, each by more than any stated margin, and it's otherwise too close to tell if one is within that margin. Signs are counted likewise. A percentage is null where the mean size is within the margin. Agreement between methods doesn't show that they're right.", "quantities": [{"quantity": "the level (+1/−1) from the conduction edge, in eV", "methods_and_checks": ["Plane-wave PAW DFT in our DFT code, in periodic amorphous cells of about 72 metal atoms that a learned potential quenched and r²SCAN relaxed. r²SCAN found the structures, and the hybrids are single points there. DD-PBE0 has 1/ε∞ of exact exchange, and HISS is a double range-separated hybrid. Each site is an O that was chosen at random, apart from its cell's others. \"HSE06, relaxed\" is no single point, but has each structure converged again in HSE06. At each charge DFT relaxed starting structures about the site. Where a first round of those gave a form of the wanted sort, with an even number of electrons, a learned potential proposed more. The lowest form of that sort was taken, which needn't be the lowest in the cell. Where hops were searched, it then settled, step by step, into any lower minimum that it reaches with its charge kept, either over less than 0.2 eV or, if that minimum is no hop away, by a way no higher than its lowest hop. The film wasn't annealed about it. At +1 it's the ion F⁻ at the chosen O's site, or within 2.5 Å of it. At −1, r²SCAN searched for a form that traps two further electrons on metals, of which one lies within 4.2 Å of that site or of the ion. Where there is none, or the level (+1/−1) lies over the conduction edge, it's a shallow donor as far as this search shows, and any such trap is at most metastable. Its starts had the ion at or beside its site, so that form and level are for an ion that has had no time to diffuse away. Parting into a neutral vacancy and a distant ion is often lower, and is estimated apart, where both were calculated. That adds the vacancy's formation energy to that of the added ion that is its cell's lowest in r²SCAN, with no interaction or barrier. Charge 0 wasn't searched, since all three traps of one electron that we tested gave it to the band in a larger cell. A formation energy has the Fermi level at the same method's conduction edge, counts F from ½F₂ and O from ½O₂ at rest, and has Kumagai and Oba's correction for a charge's images. A level (q/q′) is the Fermi level at which those charges' lowest forms tie. Unless they say otherwise, levels are counted from the same method's conduction edge in the perfect cell, with its atoms at rest, so a positive one is in the band. The valence edge is that cell's highest filled level, and a level under it means that the holes would rather be in the band. Two charges' forms may lie at different places, and what is calculated from both then includes the energy of that move. A site that has no such form, as one that traps nothing, has no value. At 30 sites of ten such defects in three compositions, r²SCAN's search was repeated with up to twice the starts and other random shakes. Of their 55 forms, 51 kept their energy within 0.05 eV. The other four differed by 0.3 to 0.5 eV (20 to 35% of r²SCAN's mean gap), two each way, so a search can miss a lower form. The two that fell were among the five traps beside F or Cl, so the level (+1/−1) may well be too high, there by 0.15 eV. In cells four times as large, relaxed again in r²SCAN at the lower cutoff and with no new search, 55 formation energies moved by 0.13 eV, and 39 levels by 0.12 (root mean squares; both about 9% of that gap). Those of charged added O, of two holes and of two trapped electrons moved by up to 0.5. At the same structures, 16 r²SCAN levels differed in VASP by 0.04 eV, and 47 formation energies by 0.08 (root mean squares; 3 and 6% of that gap). From each method's conduction edge, 27 two-electron levels of added O, and of N, F or Cl in an O's place, lay on average 0.60 eV higher in r²SCAN than in the RPA with G₀W₀'s edge, and 0.42 higher in HSE06 (20 and 14% of G₀W₀'s gap). DD-PBE0's and HISS's differed from the RPA's by 2 and 4% of it (root mean squares). No energy or level of this defect in an amorphous film was compared with a measurement, so those and their trends with composition are unchecked. In crystals, the enthalpies of making ZnF₂ and GaF₃ from their metals' oxides and F₂, with O₂ given off, were compared with measured ones, at 298 K and with r²SCAN's harmonic modes. HSE06's were 2.5% off (0.05 eV for each F; a root mean square), within our bar of 0.2 eV, r²SCAN's and DD-PBE0's 3%, and HISS's 6%. In crystalline In₂O₃ and ZnO, r²SCAN's search found no form that traps further electrons. That agrees with measured films of In₂O₃ and (Mg,Zn)O, in which F is a shallow donor, though most of their F gives no carrier. HSE06's gap of amorphous InGaZnO₄ is 21% under measured ones, and DD-PBE0's and HISS's are 8 to 9% over."], "members": [{"member": "cell 1, site 116 (InGa3)", "note": "Its charges' forms lie 3.4 Å apart.", "r²SCAN": 0.44, "HSE06": 0.18, "DD-PBE0": -0.29, "HISS": -0.16, "HSE06, relaxed": 0.13}, {"member": "cell 1, site 145 (Ga2Zn)", "note": "Its charges' forms lie 2.6 Å apart. One of its forms is shallow in r²SCAN.", "HSE06": 0.27, "DD-PBE0": -0.16, "HISS": 0.06, "HSE06, relaxed": 0.23}, {"member": "cell 2, site 167 (InGaZn)", "note": "Its charges' forms lie 3.4 Å apart.", "r²SCAN": 0.5, "HSE06": 0.33, "DD-PBE0": -0.1, "HISS": 0.13, "HSE06, relaxed": 0.3}, {"member": "cell 2, site 85 (GaZn3)", "r²SCAN": 0.57, "HSE06": 0.39, "DD-PBE0": -0.05, "HISS": 0.17, "HSE06, relaxed": 0.37}, {"member": "cell 3, site 119 (InGaZn)", "r²SCAN": 0.63, "DD-PBE0": 0.01, "HISS": 0.19}, {"member": "cell 3, site 142 (In2GaZn)", "note": "Its charges' forms lie 2.4 Å apart. A form of it settled lower while its hops were searched.", "r²SCAN": 1.02, "HSE06": 0.75, "HISS": 0.57}, {"member": "cell 4, site 145 (In2Ga)", "note": "One of its forms is shallow in r²SCAN.", "HSE06": 0.21, "HISS": 0.0, "HSE06, relaxed": 0.18}, {"member": "cell 4, site 157 (Ga3)", "note": "A form of it settled lower while its hops were searched. One of its forms is shallow in r²SCAN.", "HSE06": 0.69, "DD-PBE0": 0.25, "HISS": 0.47, "HSE06, relaxed": 0.66}, {"member": "cell 5, site 123 (InGa2)", "note": "A form of it settled lower while its hops were searched. One of its forms is shallow in r²SCAN.", "HSE06": 0.27, "HISS": -0.09, "HSE06, relaxed": 0.25}, {"member": "cell 5, site 78 (InGaZn2)", "note": "Its charges' forms lie 2.6 Å apart.", "r²SCAN": 0.54, "HSE06": 0.32, "DD-PBE0": -0.13, "HISS": 0.06, "HSE06, relaxed": 0.29}, {"member": "cell 6, site 122 (Ga2Zn2)", "r²SCAN": 0.75, "HSE06": 0.53, "DD-PBE0": 0.08, "HISS": 0.27, "HSE06, relaxed": 0.48}, {"member": "cell 6, site 134 (Ga2Zn)", "note": "Its charges' forms lie 3.3 Å apart.", "r²SCAN": 0.43, "HSE06": 0.23, "HISS": -0.06, "HSE06, relaxed": 0.19}, {"member": "cell 7, site 104 (Ga2Zn)", "note": "A form of it settled lower while its hops were searched.", "r²SCAN": 0.7, "HSE06": 0.41, "DD-PBE0": -0.1, "HISS": -0.06, "HSE06, relaxed": 0.38}, {"member": "cell 7, site 80 (In2Ga)", "r²SCAN": 0.55, "HSE06": 0.28, "DD-PBE0": -0.18, "HISS": -0.02, "HSE06, relaxed": 0.25}, {"member": "cell 8, site 108 (GaZn3)", "note": "Its charges' forms lie 2.3 Å apart. A form of it settled lower while its hops were searched.", "r²SCAN": 0.92, "HSE06": 0.72, "DD-PBE0": 0.28, "HISS": 0.45, "HSE06, relaxed": 0.69}, {"member": "cell 8, site 142 (Ga3)", "note": "Its charges' forms lie 2.2 Å apart. A form of it settled lower while its hops were searched.", "r²SCAN": 0.38, "HSE06": 0.21, "DD-PBE0": -0.23, "HISS": -0.06, "HSE06, relaxed": 0.18}]}, {"quantity": "the formation energy at charge +1, in eV", "methods_and_checks": ["Plane-wave PAW DFT in our DFT code, in periodic amorphous cells of about 72 metal atoms that a learned potential quenched and r²SCAN relaxed. r²SCAN found the structures, and the hybrids are single points there. DD-PBE0 has 1/ε∞ of exact exchange, and HISS is a double range-separated hybrid. Each site is an O that was chosen at random, apart from its cell's others. \"HSE06, relaxed\" is no single point, but has each structure converged again in HSE06. At each charge DFT relaxed starting structures about the site. Where a first round of those gave a form of the wanted sort, with an even number of electrons, a learned potential proposed more. The lowest form of that sort was taken, which needn't be the lowest in the cell. Where hops were searched, it then settled, step by step, into any lower minimum that it reaches with its charge kept, either over less than 0.2 eV or, if that minimum is no hop away, by a way no higher than its lowest hop. The film wasn't annealed about it. At +1 it's the ion F⁻ at the chosen O's site, or within 2.5 Å of it. At −1, r²SCAN searched for a form that traps two further electrons on metals, of which one lies within 4.2 Å of that site or of the ion. Where there is none, or the level (+1/−1) lies over the conduction edge, it's a shallow donor as far as this search shows, and any such trap is at most metastable. Its starts had the ion at or beside its site, so that form and level are for an ion that has had no time to diffuse away. Parting into a neutral vacancy and a distant ion is often lower, and is estimated apart, where both were calculated. That adds the vacancy's formation energy to that of the added ion that is its cell's lowest in r²SCAN, with no interaction or barrier. Charge 0 wasn't searched, since all three traps of one electron that we tested gave it to the band in a larger cell. A formation energy has the Fermi level at the same method's conduction edge, counts F from ½F₂ and O from ½O₂ at rest, and has Kumagai and Oba's correction for a charge's images. A level (q/q′) is the Fermi level at which those charges' lowest forms tie. Unless they say otherwise, levels are counted from the same method's conduction edge in the perfect cell, with its atoms at rest, so a positive one is in the band. The valence edge is that cell's highest filled level, and a level under it means that the holes would rather be in the band. Two charges' forms may lie at different places, and what is calculated from both then includes the energy of that move. A site that has no such form, as one that traps nothing, has no value. At 30 sites of ten such defects in three compositions, r²SCAN's search was repeated with up to twice the starts and other random shakes. Of their 55 forms, 51 kept their energy within 0.05 eV. The other four differed by 0.3 to 0.5 eV (20 to 35% of r²SCAN's mean gap), two each way, so a search can miss a lower form. The two that fell were among the five traps beside F or Cl, so the level (+1/−1) may well be too high, there by 0.15 eV. In cells four times as large, relaxed again in r²SCAN at the lower cutoff and with no new search, 55 formation energies moved by 0.13 eV, and 39 levels by 0.12 (root mean squares; both about 9% of that gap). Those of charged added O, of two holes and of two trapped electrons moved by up to 0.5. At the same structures, 16 r²SCAN levels differed in VASP by 0.04 eV, and 47 formation energies by 0.08 (root mean squares; 3 and 6% of that gap). From each method's conduction edge, 27 two-electron levels of added O, and of N, F or Cl in an O's place, lay on average 0.60 eV higher in r²SCAN than in the RPA with G₀W₀'s edge, and 0.42 higher in HSE06 (20 and 14% of G₀W₀'s gap). DD-PBE0's and HISS's differed from the RPA's by 2 and 4% of it (root mean squares). No energy or level of this defect in an amorphous film was compared with a measurement, so those and their trends with composition are unchecked. In crystals, the enthalpies of making ZnF₂ and GaF₃ from their metals' oxides and F₂, with O₂ given off, were compared with measured ones, at 298 K and with r²SCAN's harmonic modes. HSE06's were 2.5% off (0.05 eV for each F; a root mean square), within our bar of 0.2 eV, r²SCAN's and DD-PBE0's 3%, and HISS's 6%. In crystalline In₂O₃ and ZnO, r²SCAN's search found no form that traps further electrons. That agrees with measured films of In₂O₃ and (Mg,Zn)O, in which F is a shallow donor, though most of their F gives no carrier. HSE06's gap of amorphous InGaZnO₄ is 21% under measured ones, and DD-PBE0's and HISS's are 8 to 9% over."], "members": [{"member": "cell 1, site 116 (InGa3)", "note": "Its own metals are InGa2.", "r²SCAN": -0.62, "HSE06": -0.27, "DD-PBE0": 0.23, "HSE06, relaxed": -0.23}, {"member": "cell 1, site 145 (Ga2Zn)", "note": "Its own metals are GaZn.", "r²SCAN": -0.54, "HSE06": -0.3, "DD-PBE0": 0.16, "HISS": 0.08, "HSE06, relaxed": -0.27}, {"member": "cell 2, site 167 (InGaZn)", "note": "Its own metals are InZn. ", "r²SCAN": -0.85, "HSE06": -0.59, "DD-PBE0": -0.11, "HISS": -0.15, "HSE06, relaxed": -0.56}, {"member": "cell 2, site 85 (GaZn3)", "HSE06": -0.59, "DD-PBE0": -0.12, "HISS": -0.19, "HSE06, relaxed": -0.57}, {"member": "cell 3, site 119 (InGaZn)", "r²SCAN": -0.72, "DD-PBE0": 0.01, "HISS": 0.01, "HSE06, relaxed": -0.43}, {"member": "cell 3, site 142 (In2GaZn)", "note": "Its own metals are In2Ga. A form of it settled lower while its hops were searched.", "r²SCAN": -1.19, "HSE06": -0.86, "DD-PBE0": -0.44, "HISS": -0.71}, {"member": "cell 4, site 145 (In2Ga)", "r²SCAN": -0.7, "HSE06": -0.41, "DD-PBE0": 0.04, "HISS": -0.07, "HSE06, relaxed": -0.39}, {"member": "cell 4, site 157 (Ga3)", "note": "Its own metals are Ga2. A form of it settled lower while its hops were searched.", "r²SCAN": -0.08, "HSE06": 0.21, "DD-PBE0": 0.7, "HISS": 0.64, "HSE06, relaxed": 0.24}, {"member": "cell 5, site 123 (InGa2)", "note": "Its own metals are InGa. A form of it settled lower while its hops were searched.", "r²SCAN": -0.6, "HSE06": -0.26, "HISS": 0.19, "HSE06, relaxed": -0.25}, {"member": "cell 5, site 78 (InGaZn2)", "note": "Its own metals are GaZn2.", "r²SCAN": -0.86, "HSE06": -0.59, "DD-PBE0": -0.13, "HISS": -0.23, "HSE06, relaxed": -0.56}, {"member": "cell 6, site 122 (Ga2Zn2)", "note": "Its own metals are GaZn2.", "r²SCAN": -0.36, "HSE06": -0.12, "DD-PBE0": 0.33, "HISS": 0.2, "HSE06, relaxed": -0.06}, {"member": "cell 6, site 134 (Ga2Zn)", "r²SCAN": -0.2, "HSE06": 0.07, "DD-PBE0": 0.54, "HISS": 0.53, "HSE06, relaxed": 0.13}, {"member": "cell 7, site 104 (Ga2Zn)", "note": "Its own metals are InGa. A form of it settled lower while its hops were searched.", "r²SCAN": -0.86, "HSE06": -0.38, "DD-PBE0": 0.19, "HISS": 0.4, "HSE06, relaxed": -0.35}, {"member": "cell 7, site 80 (In2Ga)", "note": "Its own metals are In2.", "r²SCAN": -0.83, "HSE06": -0.53, "DD-PBE0": -0.07, "HISS": -0.14, "HSE06, relaxed": -0.51}, {"member": "cell 8, site 108 (GaZn3)", "note": "Its own metals are GaZn2. A form of it settled lower while its hops were searched.", "r²SCAN": -0.95, "HSE06": -0.69, "DD-PBE0": -0.24, "HISS": -0.34, "HSE06, relaxed": -0.66}, {"member": "cell 8, site 142 (Ga3)", "note": "Its own metals are Ga2. A form of it settled lower while its hops were searched.", "r²SCAN": 0.5, "HSE06": 0.68, "DD-PBE0": 1.13, "HISS": 1.09, "HSE06, relaxed": 0.71}]}, {"quantity": "the formation energy at charge −1, in eV", "methods_and_checks": ["Plane-wave PAW DFT in our DFT code, in periodic amorphous cells of about 72 metal atoms that a learned potential quenched and r²SCAN relaxed. r²SCAN found the structures, and the hybrids are single points there. DD-PBE0 has 1/ε∞ of exact exchange, and HISS is a double range-separated hybrid. Each site is an O that was chosen at random, apart from its cell's others. \"HSE06, relaxed\" is no single point, but has each structure converged again in HSE06. At each charge DFT relaxed starting structures about the site. Where a first round of those gave a form of the wanted sort, with an even number of electrons, a learned potential proposed more. The lowest form of that sort was taken, which needn't be the lowest in the cell. Where hops were searched, it then settled, step by step, into any lower minimum that it reaches with its charge kept, either over less than 0.2 eV or, if that minimum is no hop away, by a way no higher than its lowest hop. The film wasn't annealed about it. At +1 it's the ion F⁻ at the chosen O's site, or within 2.5 Å of it. At −1, r²SCAN searched for a form that traps two further electrons on metals, of which one lies within 4.2 Å of that site or of the ion. Where there is none, or the level (+1/−1) lies over the conduction edge, it's a shallow donor as far as this search shows, and any such trap is at most metastable. Its starts had the ion at or beside its site, so that form and level are for an ion that has had no time to diffuse away. Parting into a neutral vacancy and a distant ion is often lower, and is estimated apart, where both were calculated. That adds the vacancy's formation energy to that of the added ion that is its cell's lowest in r²SCAN, with no interaction or barrier. Charge 0 wasn't searched, since all three traps of one electron that we tested gave it to the band in a larger cell. A formation energy has the Fermi level at the same method's conduction edge, counts F from ½F₂ and O from ½O₂ at rest, and has Kumagai and Oba's correction for a charge's images. A level (q/q′) is the Fermi level at which those charges' lowest forms tie. Unless they say otherwise, levels are counted from the same method's conduction edge in the perfect cell, with its atoms at rest, so a positive one is in the band. The valence edge is that cell's highest filled level, and a level under it means that the holes would rather be in the band. Two charges' forms may lie at different places, and what is calculated from both then includes the energy of that move. A site that has no such form, as one that traps nothing, has no value. At 30 sites of ten such defects in three compositions, r²SCAN's search was repeated with up to twice the starts and other random shakes. Of their 55 forms, 51 kept their energy within 0.05 eV. The other four differed by 0.3 to 0.5 eV (20 to 35% of r²SCAN's mean gap), two each way, so a search can miss a lower form. The two that fell were among the five traps beside F or Cl, so the level (+1/−1) may well be too high, there by 0.15 eV. In cells four times as large, relaxed again in r²SCAN at the lower cutoff and with no new search, 55 formation energies moved by 0.13 eV, and 39 levels by 0.12 (root mean squares; both about 9% of that gap). Those of charged added O, of two holes and of two trapped electrons moved by up to 0.5. At the same structures, 16 r²SCAN levels differed in VASP by 0.04 eV, and 47 formation energies by 0.08 (root mean squares; 3 and 6% of that gap). From each method's conduction edge, 27 two-electron levels of added O, and of N, F or Cl in an O's place, lay on average 0.60 eV higher in r²SCAN than in the RPA with G₀W₀'s edge, and 0.42 higher in HSE06 (20 and 14% of G₀W₀'s gap). DD-PBE0's and HISS's differed from the RPA's by 2 and 4% of it (root mean squares). No energy or level of this defect in an amorphous film was compared with a measurement, so those and their trends with composition are unchecked. In crystals, the enthalpies of making ZnF₂ and GaF₃ from their metals' oxides and F₂, with O₂ given off, were compared with measured ones, at 298 K and with r²SCAN's harmonic modes. HSE06's were 2.5% off (0.05 eV for each F; a root mean square), within our bar of 0.2 eV, r²SCAN's and DD-PBE0's 3%, and HISS's 6%. In crystalline In₂O₃ and ZnO, r²SCAN's search found no form that traps further electrons. That agrees with measured films of In₂O₃ and (Mg,Zn)O, in which F is a shallow donor, though most of their F gives no carrier. HSE06's gap of amorphous InGaZnO₄ is 21% under measured ones, and DD-PBE0's and HISS's are 8 to 9% over."], "members": [{"member": "cell 1, site 116 (InGa3)", "note": "Its own metals are InZn2.", "r²SCAN": 0.26, "HSE06": 0.08, "DD-PBE0": -0.35, "HISS": -0.09, "HSE06, relaxed": 0.04}, {"member": "cell 1, site 145 (Ga2Zn)", "note": "Its own metals are GaZn2. One of its forms is shallow in r²SCAN.", "HSE06": 0.24, "DD-PBE0": -0.16, "HISS": 0.2, "HSE06, relaxed": 0.2}, {"member": "cell 2, site 167 (InGaZn)", "note": "Its own metals are GaZn. ", "r²SCAN": 0.15, "HSE06": 0.08, "HISS": 0.11, "HSE06, relaxed": 0.04}, {"member": "cell 2, site 85 (GaZn3)", "r²SCAN": 0.27, "HSE06": 0.2, "HISS": 0.16, "HSE06, relaxed": 0.18}, {"member": "cell 3, site 119 (InGaZn)", "note": "Its own metals are InZn2.", "r²SCAN": 0.55, "HSE06": 0.45, "DD-PBE0": 0.04, "HISS": 0.39}, {"member": "cell 3, site 142 (In2GaZn)", "note": "Its own metals are In2Ga.", "r²SCAN": 0.84, "HSE06": 0.63, "DD-PBE0": 0.18, "HISS": 0.44, "HSE06, relaxed": 0.6}, {"member": "cell 4, site 145 (In2Ga)", "note": "Its own metals are InGa. One of its forms is shallow in r²SCAN.", "HSE06": 0.01, "DD-PBE0": -0.39, "HISS": -0.07, "HSE06, relaxed": -0.03}, {"member": "cell 4, site 157 (Ga3)", "note": "One of its forms is shallow in r²SCAN.", "HSE06": 1.59, "DD-PBE0": 1.19, "HISS": 1.59, "HSE06, relaxed": 1.56}, {"member": "cell 5, site 123 (InGa2)", "note": "One of its forms is shallow in r²SCAN.", "HSE06": 0.27, "HISS": 0.0, "HSE06, relaxed": 0.25}, {"member": "cell 5, site 78 (InGaZn2)", "note": "Its own metals are InGaZn.", "HSE06": 0.05, "DD-PBE0": -0.38, "HISS": -0.11, "HSE06, relaxed": 0.03}, {"member": "cell 6, site 122 (Ga2Zn2)", "note": "Its own metals are GaZn.", "r²SCAN": 1.14, "HSE06": 0.93, "DD-PBE0": 0.49, "HISS": 0.74, "HSE06, relaxed": 0.9}, {"member": "cell 6, site 134 (Ga2Zn)", "note": "Its own metals are InGaZn.", "r²SCAN": 0.65, "HSE06": 0.54, "DD-PBE0": 0.1, "HISS": 0.41, "HSE06, relaxed": 0.52}, {"member": "cell 7, site 104 (Ga2Zn)", "note": "Its own metals are GaZn.", "r²SCAN": 0.53, "HSE06": 0.43, "DD-PBE0": -0.01, "HISS": 0.28, "HSE06, relaxed": 0.4}, {"member": "cell 7, site 80 (In2Ga)", "note": "Its own metals are InGaZn.", "r²SCAN": 0.26, "HSE06": 0.02, "DD-PBE0": -0.44, "HISS": -0.18, "HSE06, relaxed": -0.01}, {"member": "cell 8, site 108 (GaZn3)", "note": "Its own metals are Ga2.", "HSE06": 0.75, "DD-PBE0": 0.32, "HISS": 0.56, "HSE06, relaxed": 0.71}, {"member": "cell 8, site 142 (Ga3)", "note": "Its own metals are GaZn.", "r²SCAN": 1.25, "HSE06": 1.1, "DD-PBE0": 0.67, "HISS": 0.97, "HSE06, relaxed": 1.07}]}, {"quantity": "the Fermi level at which the ion at charge +1 would take two electrons and part into a neutral vacancy and a distant ion, from the conduction edge, in eV", "methods_and_checks": ["Plane-wave PAW DFT in our DFT code, in periodic amorphous cells of about 72 metal atoms that a learned potential quenched and r²SCAN relaxed. r²SCAN found the structures, and the hybrids are single points there. DD-PBE0 has 1/ε∞ of exact exchange, and HISS is a double range-separated hybrid. Each site is an O that was chosen at random, apart from its cell's others. \"HSE06, relaxed\" is no single point, but has each structure converged again in HSE06. At each charge DFT relaxed starting structures about the site. Where a first round of those gave a form of the wanted sort, with an even number of electrons, a learned potential proposed more. The lowest form of that sort was taken, which needn't be the lowest in the cell. Where hops were searched, it then settled, step by step, into any lower minimum that it reaches with its charge kept, either over less than 0.2 eV or, if that minimum is no hop away, by a way no higher than its lowest hop. The film wasn't annealed about it. At +1 it's the ion F⁻ at the chosen O's site, or within 2.5 Å of it. At −1, r²SCAN searched for a form that traps two further electrons on metals, of which one lies within 4.2 Å of that site or of the ion. Where there is none, or the level (+1/−1) lies over the conduction edge, it's a shallow donor as far as this search shows, and any such trap is at most metastable. Its starts had the ion at or beside its site, so that form and level are for an ion that has had no time to diffuse away. Parting into a neutral vacancy and a distant ion is often lower, and is estimated apart, where both were calculated. That adds the vacancy's formation energy to that of the added ion that is its cell's lowest in r²SCAN, with no interaction or barrier. Charge 0 wasn't searched, since all three traps of one electron that we tested gave it to the band in a larger cell. A formation energy has the Fermi level at the same method's conduction edge, counts F from ½F₂ and O from ½O₂ at rest, and has Kumagai and Oba's correction for a charge's images. A level (q/q′) is the Fermi level at which those charges' lowest forms tie. Unless they say otherwise, levels are counted from the same method's conduction edge in the perfect cell, with its atoms at rest, so a positive one is in the band. The valence edge is that cell's highest filled level, and a level under it means that the holes would rather be in the band. Two charges' forms may lie at different places, and what is calculated from both then includes the energy of that move. A site that has no such form, as one that traps nothing, has no value. At 30 sites of ten such defects in three compositions, r²SCAN's search was repeated with up to twice the starts and other random shakes. Of their 55 forms, 51 kept their energy within 0.05 eV. The other four differed by 0.3 to 0.5 eV (20 to 35% of r²SCAN's mean gap), two each way, so a search can miss a lower form. The two that fell were among the five traps beside F or Cl, so the level (+1/−1) may well be too high, there by 0.15 eV. In cells four times as large, relaxed again in r²SCAN at the lower cutoff and with no new search, 55 formation energies moved by 0.13 eV, and 39 levels by 0.12 (root mean squares; both about 9% of that gap). Those of charged added O, of two holes and of two trapped electrons moved by up to 0.5. At the same structures, 16 r²SCAN levels differed in VASP by 0.04 eV, and 47 formation energies by 0.08 (root mean squares; 3 and 6% of that gap). From each method's conduction edge, 27 two-electron levels of added O, and of N, F or Cl in an O's place, lay on average 0.60 eV higher in r²SCAN than in the RPA with G₀W₀'s edge, and 0.42 higher in HSE06 (20 and 14% of G₀W₀'s gap). DD-PBE0's and HISS's differed from the RPA's by 2 and 4% of it (root mean squares). No energy or level of this defect in an amorphous film was compared with a measurement, so those and their trends with composition are unchecked. In crystals, the enthalpies of making ZnF₂ and GaF₃ from their metals' oxides and F₂, with O₂ given off, were compared with measured ones, at 298 K and with r²SCAN's harmonic modes. HSE06's were 2.5% off (0.05 eV for each F; a root mean square), within our bar of 0.2 eV, r²SCAN's and DD-PBE0's 3%, and HISS's 6%. In crystalline In₂O₃ and ZnO, r²SCAN's search found no form that traps further electrons. That agrees with measured films of In₂O₃ and (Mg,Zn)O, in which F is a shallow donor, though most of their F gives no carrier. HSE06's gap of amorphous InGaZnO₄ is 21% under measured ones, and DD-PBE0's and HISS's are 8 to 9% over."], "members": [{"member": "cell 1, site 116 (InGa3)", "r²SCAN": 0.35, "HSE06": 0.11, "DD-PBE0": -0.35, "HISS": -0.19, "HSE06, relaxed": 0.07}, {"member": "cell 1, site 145 (Ga2Zn)", "r²SCAN": 0.27, "HSE06": 0.1, "DD-PBE0": -0.35, "HISS": -0.19, "HSE06, relaxed": 0.08}, {"member": "cell 2, site 85 (GaZn3)", "r²SCAN": 0.52, "HSE06": 0.33, "DD-PBE0": -0.1, "HISS": 0.11, "HSE06, relaxed": 0.3}, {"member": "cell 3, site 119 (InGaZn)", "r²SCAN": 0.48, "HSE06": 0.26, "DD-PBE0": -0.19, "HISS": -0.04}, {"member": "cell 3, site 142 (In2GaZn)", "note": "A form of it settled lower while its hops were searched.", "r²SCAN": 0.57, "HSE06": 0.3, "DD-PBE0": -0.13, "HISS": 0.13}, {"member": "cell 4, site 145 (In2Ga)", "r²SCAN": 0.48, "HISS": -0.01, "HSE06, relaxed": 0.19}, {"member": "cell 4, site 157 (Ga3)", "note": "A form of it settled lower while its hops were searched.", "r²SCAN": 0.62, "DD-PBE0": -0.03, "HISS": 0.17, "HSE06, relaxed": 0.39}, {"member": "cell 5, site 123 (InGa2)", "note": "A form of it settled lower while its hops were searched.", "r²SCAN": 0.73, "DD-PBE0": -0.09, "HISS": 0.0, "HSE06, relaxed": 0.39}, {"member": "cell 5, site 78 (InGaZn2)", "r²SCAN": 0.21, "HSE06": -0.02, "DD-PBE0": -0.5, "HISS": -0.38, "HSE06, relaxed": -0.06}, {"member": "cell 6, site 122 (Ga2Zn2)", "r²SCAN": 0.29, "HSE06": 0.07, "DD-PBE0": -0.38, "HSE06, relaxed": 0.03}, {"member": "cell 6, site 134 (Ga2Zn)", "r²SCAN": 0.16, "HSE06": -0.06, "DD-PBE0": -0.51, "HISS": -0.41, "HSE06, relaxed": -0.09}, {"member": "cell 7, site 104 (Ga2Zn)", "note": "A form of it settled lower while its hops were searched.", "r²SCAN": 0.58, "DD-PBE0": -0.21, "HISS": -0.2, "HSE06, relaxed": 0.29}, {"member": "cell 7, site 80 (In2Ga)", "r²SCAN": 0.34, "HSE06": 0.1, "DD-PBE0": -0.35, "HISS": -0.17, "HSE06, relaxed": 0.08}, {"member": "cell 8, site 108 (GaZn3)", "note": "A form of it settled lower while its hops were searched.", "r²SCAN": 0.81, "HSE06": 0.62, "DD-PBE0": 0.16, "HISS": 0.28, "HSE06, relaxed": 0.59}, {"member": "cell 8, site 142 (Ga3)", "note": "A form of it settled lower while its hops were searched.", "r²SCAN": 0.29, "HSE06": 0.14, "DD-PBE0": -0.3, "HISS": -0.13}]}, {"quantity": "the energy of filling the same site's vacancy from ½F₂, from charge 0 to +1, with electrons at the conduction edge, in eV", "methods_and_checks": ["Plane-wave PAW DFT in our DFT code, in periodic amorphous cells of about 72 metal atoms that a learned potential quenched and r²SCAN relaxed. r²SCAN found the structures, and the hybrids are single points there. DD-PBE0 has 1/ε∞ of exact exchange, and HISS is a double range-separated hybrid. Each site is an O that was chosen at random, apart from its cell's others. \"HSE06, relaxed\" is no single point, but has each structure converged again in HSE06. At each charge DFT relaxed starting structures about the site. Where a first round of those gave a form of the wanted sort, with an even number of electrons, a learned potential proposed more. The lowest form of that sort was taken, which needn't be the lowest in the cell. Where hops were searched, it then settled, step by step, into any lower minimum that it reaches with its charge kept, either over less than 0.2 eV or, if that minimum is no hop away, by a way no higher than its lowest hop. The film wasn't annealed about it. At +1 it's the ion F⁻ at the chosen O's site, or within 2.5 Å of it. At −1, r²SCAN searched for a form that traps two further electrons on metals, of which one lies within 4.2 Å of that site or of the ion. Where there is none, or the level (+1/−1) lies over the conduction edge, it's a shallow donor as far as this search shows, and any such trap is at most metastable. Its starts had the ion at or beside its site, so that form and level are for an ion that has had no time to diffuse away. Parting into a neutral vacancy and a distant ion is often lower, and is estimated apart, where both were calculated. That adds the vacancy's formation energy to that of the added ion that is its cell's lowest in r²SCAN, with no interaction or barrier. Charge 0 wasn't searched, since all three traps of one electron that we tested gave it to the band in a larger cell. A formation energy has the Fermi level at the same method's conduction edge, counts F from ½F₂ and O from ½O₂ at rest, and has Kumagai and Oba's correction for a charge's images. A level (q/q′) is the Fermi level at which those charges' lowest forms tie. Unless they say otherwise, levels are counted from the same method's conduction edge in the perfect cell, with its atoms at rest, so a positive one is in the band. The valence edge is that cell's highest filled level, and a level under it means that the holes would rather be in the band. Two charges' forms may lie at different places, and what is calculated from both then includes the energy of that move. A site that has no such form, as one that traps nothing, has no value. At 30 sites of ten such defects in three compositions, r²SCAN's search was repeated with up to twice the starts and other random shakes. Of their 55 forms, 51 kept their energy within 0.05 eV. The other four differed by 0.3 to 0.5 eV (20 to 35% of r²SCAN's mean gap), two each way, so a search can miss a lower form. The two that fell were among the five traps beside F or Cl, so the level (+1/−1) may well be too high, there by 0.15 eV. In cells four times as large, relaxed again in r²SCAN at the lower cutoff and with no new search, 55 formation energies moved by 0.13 eV, and 39 levels by 0.12 (root mean squares; both about 9% of that gap). Those of charged added O, of two holes and of two trapped electrons moved by up to 0.5. At the same structures, 16 r²SCAN levels differed in VASP by 0.04 eV, and 47 formation energies by 0.08 (root mean squares; 3 and 6% of that gap). From each method's conduction edge, 27 two-electron levels of added O, and of N, F or Cl in an O's place, lay on average 0.60 eV higher in r²SCAN than in the RPA with G₀W₀'s edge, and 0.42 higher in HSE06 (20 and 14% of G₀W₀'s gap). DD-PBE0's and HISS's differed from the RPA's by 2 and 4% of it (root mean squares). No energy or level of this defect in an amorphous film was compared with a measurement, so those and their trends with composition are unchecked. In crystals, the enthalpies of making ZnF₂ and GaF₃ from their metals' oxides and F₂, with O₂ given off, were compared with measured ones, at 298 K and with r²SCAN's harmonic modes. HSE06's were 2.5% off (0.05 eV for each F; a root mean square), within our bar of 0.2 eV, r²SCAN's and DD-PBE0's 3%, and HISS's 6%. In crystalline In₂O₃ and ZnO, r²SCAN's search found no form that traps further electrons. That agrees with measured films of In₂O₃ and (Mg,Zn)O, in which F is a shallow donor, though most of their F gives no carrier. HSE06's gap of amorphous InGaZnO₄ is 21% under measured ones, and DD-PBE0's and HISS's are 8 to 9% over."], "members": [{"member": "cell 1, site 116 (InGa3)", "r²SCAN": -4.31, "HSE06": -3.79, "DD-PBE0": -3.4, "HISS": -3.76, "HSE06, relaxed": -3.74}, {"member": "cell 1, site 145 (Ga2Zn)", "r²SCAN": -4.14, "HSE06": -3.78, "DD-PBE0": -3.41, "HISS": -3.76, "HSE06, relaxed": -3.76}, {"member": "cell 2, site 85 (GaZn3)", "r²SCAN": -4.67, "HSE06": -4.23, "DD-PBE0": -3.87, "HISS": -4.3, "HSE06, relaxed": -4.2}, {"member": "cell 3, site 119 (InGaZn)", "r²SCAN": -4.55, "HSE06": -4.12, "DD-PBE0": -3.74, "HISS": -4.1, "HSE06, relaxed": -4.08}, {"member": "cell 4, site 145 (In2Ga)", "r²SCAN": -4.37, "HSE06": -3.87, "DD-PBE0": -3.51, "HISS": -3.99, "HSE06, relaxed": -3.85}, {"member": "cell 4, site 157 (Ga3)", "r²SCAN": -4.66, "HSE06": -4.27, "DD-PBE0": -3.9, "HISS": -4.35, "HSE06, relaxed": -4.23}, {"member": "cell 5, site 123 (InGa2)", "r²SCAN": -4.89, "HSE06": -4.29, "DD-PBE0": -3.87, "HISS": -4.21, "HSE06, relaxed": -4.27}, {"member": "cell 5, site 78 (InGaZn2)", "r²SCAN": -3.85, "HSE06": -3.4, "DD-PBE0": -3.04, "HISS": -3.45, "HSE06, relaxed": -3.37}, {"member": "cell 6, site 122 (Ga2Zn2)", "r²SCAN": -4.23, "HSE06": -3.81, "DD-PBE0": -3.47, "HISS": -3.98, "HSE06, relaxed": -3.76}, {"member": "cell 6, site 134 (Ga2Zn)", "r²SCAN": -3.97, "HSE06": -3.56, "DD-PBE0": -3.21, "HISS": -3.59, "HSE06, relaxed": -3.52}, {"member": "cell 7, site 80 (In2Ga)", "r²SCAN": -4.18, "HSE06": -3.66, "DD-PBE0": -3.27, "HISS": -3.69, "HSE06, relaxed": -3.62}, {"member": "cell 8, site 108 (GaZn3)", "r²SCAN": -5.01, "HSE06": -4.59, "DD-PBE0": -4.2, "HISS": -4.55, "HSE06, relaxed": -4.56}, {"member": "cell 8, site 142 (Ga3)", "r²SCAN": -3.95, "HSE06": -3.63, "DD-PBE0": -3.29, "HISS": -3.73}], "agreement": {"margin": 0.05, "all methods": {"on_each_member's_sign": {"agree": 13, "disagree": 0}, "on_each_pair's_order": {"agree": 65, "disagree": 3, "too_close_to_tell": 10}}, "HSE06 against r²SCAN": {"on_each_member's_sign": {"agree": 13, "disagree": 0}, "on_each_pair's_order": {"agree": 69, "disagree": 0, "too_close_to_tell": 9}, "mean_difference": 0.445, "mean_absolute_difference_as_percent_of_the_mean_size": 10.2, "mean_absolute_difference_in_changes_between_members_as_percent_of_their_mean_size": 19.8}, "DD-PBE0 against r²SCAN": {"on_each_member's_sign": {"agree": 13, "disagree": 0}, "on_each_pair's_order": {"agree": 68, "disagree": 1, "too_close_to_tell": 9}, "mean_difference": 0.815, "mean_absolute_difference_as_percent_of_the_mean_size": 18.7, "mean_absolute_difference_in_changes_between_members_as_percent_of_their_mean_size": 24.1}, "HISS against r²SCAN": {"on_each_member's_sign": {"agree": 13, "disagree": 0}, "on_each_pair's_order": {"agree": 66, "disagree": 3, "too_close_to_tell": 9}, "mean_difference": 0.409, "mean_absolute_difference_as_percent_of_the_mean_size": 9.4, "mean_absolute_difference_in_changes_between_members_as_percent_of_their_mean_size": 32.0}, "HSE06, relaxed against r²SCAN": {"on_each_member's_sign": {"agree": 12, "disagree": 0}, "on_each_pair's_order": {"agree": 59, "disagree": 0, "too_close_to_tell": 7}, "mean_difference": 0.489, "mean_absolute_difference_as_percent_of_the_mean_size": 11.1, "mean_absolute_difference_in_changes_between_members_as_percent_of_their_mean_size": 17.9}}}, {"quantity": "the energy of filling the same site's vacancy from ½F₂, from charge +2 to +1, with electrons at the conduction edge, in eV", "methods_and_checks": ["Plane-wave PAW DFT in our DFT code, in periodic amorphous cells of about 72 metal atoms that a learned potential quenched and r²SCAN relaxed. r²SCAN found the structures, and the hybrids are single points there. DD-PBE0 has 1/ε∞ of exact exchange, and HISS is a double range-separated hybrid. Each site is an O that was chosen at random, apart from its cell's others. \"HSE06, relaxed\" is no single point, but has each structure converged again in HSE06. At each charge DFT relaxed starting structures about the site. Where a first round of those gave a form of the wanted sort, with an even number of electrons, a learned potential proposed more. The lowest form of that sort was taken, which needn't be the lowest in the cell. Where hops were searched, it then settled, step by step, into any lower minimum that it reaches with its charge kept, either over less than 0.2 eV or, if that minimum is no hop away, by a way no higher than its lowest hop. The film wasn't annealed about it. At +1 it's the ion F⁻ at the chosen O's site, or within 2.5 Å of it. At −1, r²SCAN searched for a form that traps two further electrons on metals, of which one lies within 4.2 Å of that site or of the ion. Where there is none, or the level (+1/−1) lies over the conduction edge, it's a shallow donor as far as this search shows, and any such trap is at most metastable. Its starts had the ion at or beside its site, so that form and level are for an ion that has had no time to diffuse away. Parting into a neutral vacancy and a distant ion is often lower, and is estimated apart, where both were calculated. That adds the vacancy's formation energy to that of the added ion that is its cell's lowest in r²SCAN, with no interaction or barrier. Charge 0 wasn't searched, since all three traps of one electron that we tested gave it to the band in a larger cell. A formation energy has the Fermi level at the same method's conduction edge, counts F from ½F₂ and O from ½O₂ at rest, and has Kumagai and Oba's correction for a charge's images. A level (q/q′) is the Fermi level at which those charges' lowest forms tie. Unless they say otherwise, levels are counted from the same method's conduction edge in the perfect cell, with its atoms at rest, so a positive one is in the band. The valence edge is that cell's highest filled level, and a level under it means that the holes would rather be in the band. Two charges' forms may lie at different places, and what is calculated from both then includes the energy of that move. A site that has no such form, as one that traps nothing, has no value. At 30 sites of ten such defects in three compositions, r²SCAN's search was repeated with up to twice the starts and other random shakes. Of their 55 forms, 51 kept their energy within 0.05 eV. The other four differed by 0.3 to 0.5 eV (20 to 35% of r²SCAN's mean gap), two each way, so a search can miss a lower form. The two that fell were among the five traps beside F or Cl, so the level (+1/−1) may well be too high, there by 0.15 eV. In cells four times as large, relaxed again in r²SCAN at the lower cutoff and with no new search, 55 formation energies moved by 0.13 eV, and 39 levels by 0.12 (root mean squares; both about 9% of that gap). Those of charged added O, of two holes and of two trapped electrons moved by up to 0.5. At the same structures, 16 r²SCAN levels differed in VASP by 0.04 eV, and 47 formation energies by 0.08 (root mean squares; 3 and 6% of that gap). From each method's conduction edge, 27 two-electron levels of added O, and of N, F or Cl in an O's place, lay on average 0.60 eV higher in r²SCAN than in the RPA with G₀W₀'s edge, and 0.42 higher in HSE06 (20 and 14% of G₀W₀'s gap). DD-PBE0's and HISS's differed from the RPA's by 2 and 4% of it (root mean squares). No energy or level of this defect in an amorphous film was compared with a measurement, so those and their trends with composition are unchecked. In crystals, the enthalpies of making ZnF₂ and GaF₃ from their metals' oxides and F₂, with O₂ given off, were compared with measured ones, at 298 K and with r²SCAN's harmonic modes. HSE06's were 2.5% off (0.05 eV for each F; a root mean square), within our bar of 0.2 eV, r²SCAN's and DD-PBE0's 3%, and HISS's 6%. In crystalline In₂O₃ and ZnO, r²SCAN's search found no form that traps further electrons. That agrees with measured films of In₂O₃ and (Mg,Zn)O, in which F is a shallow donor, though most of their F gives no carrier. HSE06's gap of amorphous InGaZnO₄ is 21% under measured ones, and DD-PBE0's and HISS's are 8 to 9% over."], "members": [{"member": "cell 1, site 116 (InGa3)", "r²SCAN": -4.34, "HSE06": -4.38, "DD-PBE0": -4.96, "HISS": -5.14, "HSE06, relaxed": -4.42}, {"member": "cell 1, site 145 (Ga2Zn)", "r²SCAN": -5.0, "HSE06": -5.17, "DD-PBE0": -5.77, "HISS": -6.08, "HSE06, relaxed": -5.22}, {"member": "cell 2, site 85 (GaZn3)", "r²SCAN": -4.53, "HSE06": -4.62, "DD-PBE0": -5.21, "HISS": -5.41, "HSE06, relaxed": -4.64}, {"member": "cell 3, site 119 (InGaZn)", "r²SCAN": -4.96, "HSE06": -4.96, "DD-PBE0": -5.48, "HISS": -5.55, "HSE06, relaxed": -5.01}, {"member": "cell 4, site 145 (In2Ga)", "r²SCAN": -4.12, "HSE06": -4.08, "DD-PBE0": -4.63, "HISS": -4.72, "HSE06, relaxed": -4.1}, {"member": "cell 4, site 157 (Ga3)", "r²SCAN": -5.44, "HSE06": -5.47, "DD-PBE0": -6.0, "HISS": -6.11}, {"member": "cell 5, site 123 (InGa2)", "r²SCAN": -5.2, "HSE06": -5.22, "DD-PBE0": -5.78, "HISS": -5.98, "HSE06, relaxed": -5.26}, {"member": "cell 5, site 78 (InGaZn2)", "r²SCAN": -4.88, "HSE06": -5.03, "DD-PBE0": -5.62, "HISS": -5.78, "HSE06, relaxed": -5.06}, {"member": "cell 6, site 122 (Ga2Zn2)", "r²SCAN": -3.96, "HSE06": -3.92, "DD-PBE0": -4.44, "HISS": -4.51, "HSE06, relaxed": -3.98}, {"member": "cell 6, site 134 (Ga2Zn)", "r²SCAN": -5.37, "HSE06": -5.42, "DD-PBE0": -5.98, "HISS": -6.2, "HSE06, relaxed": -5.45}, {"member": "cell 7, site 80 (In2Ga)", "r²SCAN": -5.1, "HSE06": -5.21, "DD-PBE0": -5.78, "HISS": -6.01, "HSE06, relaxed": -5.24}, {"member": "cell 8, site 108 (GaZn3)", "r²SCAN": -4.05, "HSE06": -4.14, "DD-PBE0": -4.74, "HISS": -5.0, "HSE06, relaxed": -4.2}, {"member": "cell 8, site 142 (Ga3)", "r²SCAN": -3.31, "HSE06": -3.36, "DD-PBE0": -3.89, "HISS": -4.0, "HSE06, relaxed": -3.37}], "agreement": {"margin": 0.05, "all methods": {"on_each_member's_sign": {"agree": 13, "disagree": 0}, "on_each_pair's_order": {"agree": 70, "disagree": 5, "too_close_to_tell": 3}}, "HSE06 against r²SCAN": {"on_each_member's_sign": {"agree": 13, "disagree": 0}, "on_each_pair's_order": {"agree": 71, "disagree": 2, "too_close_to_tell": 5}, "mean_difference": -0.0554, "mean_absolute_difference_as_percent_of_the_mean_size": 1.5, "mean_absolute_difference_in_changes_between_members_as_percent_of_their_mean_size": 10.3}, "DD-PBE0 against r²SCAN": {"on_each_member's_sign": {"agree": 13, "disagree": 0}, "on_each_pair's_order": {"agree": 71, "disagree": 2, "too_close_to_tell": 5}, "mean_difference": -0.617, "mean_absolute_difference_as_percent_of_the_mean_size": 13.3, "mean_absolute_difference_in_changes_between_members_as_percent_of_their_mean_size": 14.3}, "HISS against r²SCAN": {"on_each_member's_sign": {"agree": 13, "disagree": 0}, "on_each_pair's_order": {"agree": 70, "disagree": 5, "too_close_to_tell": 3}, "mean_difference": -0.787, "mean_absolute_difference_as_percent_of_the_mean_size": 17.0, "mean_absolute_difference_in_changes_between_members_as_percent_of_their_mean_size": 25.2}, "HSE06, relaxed against r²SCAN": {"on_each_member's_sign": {"agree": 12, "disagree": 0}, "on_each_pair's_order": {"agree": 60, "disagree": 1, "too_close_to_tell": 5}, "mean_difference": -0.0942, "mean_absolute_difference_as_percent_of_the_mean_size": 2.1, "mean_absolute_difference_in_changes_between_members_as_percent_of_their_mean_size": 11.2}}}, {"quantity": "the barrier of the lowest hop found at charge +1 (F moves to another place), in eV", "methods_and_checks": ["Plane-wave PAW DFT in our DFT code, in periodic amorphous cells of about 72 metal atoms that a learned potential quenched and r²SCAN relaxed. r²SCAN found the structures, and the hybrids are single points there. DD-PBE0 has 1/ε∞ of exact exchange, and HISS is a double range-separated hybrid. Each site is an O that was chosen at random, apart from its cell's others. \"HSE06, relaxed\" is no single point, but has each structure converged again in HSE06. At each charge DFT relaxed starting structures about the site. Where a first round of those gave a form of the wanted sort, with an even number of electrons, a learned potential proposed more. The lowest form of that sort was taken, which needn't be the lowest in the cell. Where hops were searched, it then settled, step by step, into any lower minimum that it reaches with its charge kept, either over less than 0.2 eV or, if that minimum is no hop away, by a way no higher than its lowest hop. The film wasn't annealed about it. At +1 it's the ion F⁻ at the chosen O's site, or within 2.5 Å of it. At −1, r²SCAN searched for a form that traps two further electrons on metals, of which one lies within 4.2 Å of that site or of the ion. Where there is none, or the level (+1/−1) lies over the conduction edge, it's a shallow donor as far as this search shows, and any such trap is at most metastable. Its starts had the ion at or beside its site, so that form and level are for an ion that has had no time to diffuse away. Parting into a neutral vacancy and a distant ion is often lower, and is estimated apart, where both were calculated. That adds the vacancy's formation energy to that of the added ion that is its cell's lowest in r²SCAN, with no interaction or barrier. Charge 0 wasn't searched, since all three traps of one electron that we tested gave it to the band in a larger cell. A hop moves the defect by over 1.5 Å, or changes which anions are bonded to each other. It keeps its charge all the way, and in r²SCAN has a barrier back of at least 0.15 eV. Ways on which the charge leaves for a band weren't aimed at, and don't count. A move of under 2.5 Å counts only if the ion both loses a metal and gains one. Changing places with an O was hardly searched. A hop may only cross the void that it's in, and leaving that can take several times as much, so the lowest doesn't show how mobile it is. Its hops were aimed at places between the film's atoms. Most leave its own site vacant, though an O may move in. Those by way of a second vacancy, which may be far lower, weren't searched. A hop's barrier is r²SCAN's highest saddle over the start, with no zero-point energy or correction for images. Where it has several, those within 0.1 eV of that one were tested too, and some lower ones, as where its prefactor is large. Its rate adds the waiting time over any of them that lengthens the wait by a quarter or more in some method. An untested one may still be the slowest. A rate is along that one way, and counts no time in any minimum but the start. A hop's end may fall further. A single hop may be undone, so these aren't the activation energies of diffusion. A hop is a site's lowest of its sort in r²SCAN, even where the defect would sooner ionise. A site has no value where none of that sort was converged, and may have none where its search suggests a lower one, so those that have one needn't be typical. Nor has it one in a method in which the hop is shallow, with a filled level at its start or a counted saddle over the conduction edge or within 0.3 eV of it. Of a site's hops that end with the same sort of bonds among anions, only the lowest counts, and none does where a lower way was left unjoined. At 14 sites of seven such defects in two compositions, r²SCAN's search was repeated with about twice the starts and paths. Two, of F and Cl in an O's place, found lower starts and hadn't ended. Of the others' 14 lowest barriers, eight stayed within 0.05 eV, and six fell, by 3 to 23%, so a lower hop is often missed. Converged again in cells four times as large, in r²SCAN at the lower cutoff, 13 barriers moved by 0.06 eV (root mean square; 4% of their mean), and one of them by about 20%. Another, which moves 26 atoms, didn't converge there. At the same structures, 94 r²SCAN barriers, none of them O₂'s, differed in VASP by 0.05 eV (root mean square; 4% of their mean), and the oxide ion's by 9%. Against the RPA at the same structures, 131 barriers of F, Cl, N₂ and the oxide ion differed by 8% in r²SCAN, 4% in HSE06, 5% in DD-PBE0 and 14% in HISS (root mean squares, over their mean of 1.3 eV). These defects' prefactors weren't tested, and nor was the harmonic approximation. We know of no measured barrier or rate that is surely this defect's, so these values are unchecked."], "members": [{"member": "cell 1, site 116 (InGa3)", "note": "Its own metals are InGa2.", "r²SCAN": 1.2, "HSE06": 1.22, "DD-PBE0": 1.23, "HISS": 1.3, "HSE06, relaxed": 1.22}, {"member": "cell 1, site 145 (Ga2Zn)", "note": "Its own metals are GaZn.", "r²SCAN": 1.43, "HSE06": 1.47, "DD-PBE0": 1.52, "HISS": 1.64, "HSE06, relaxed": 1.47}, {"member": "cell 2, site 167 (InGaZn)", "note": "Its own metals are InZn.", "r²SCAN": 1.83, "HSE06": 1.84, "DD-PBE0": 1.86, "HISS": 1.91, "HSE06, relaxed": 1.85}, {"member": "cell 2, site 85 (GaZn3)", "r²SCAN": 1.55, "HSE06": 1.55, "DD-PBE0": 1.57, "HSE06, relaxed": 1.54}, {"member": "cell 3, site 142 (In2GaZn)", "note": "Its own metals are In2Ga. It starts from a lower form than the first search's, into which it settled.", "r²SCAN": 1.61, "HSE06": 1.67, "DD-PBE0": 1.74, "HISS": 1.9}, {"member": "cell 4, site 145 (In2Ga)", "r²SCAN": 1.46, "HSE06": 1.5, "DD-PBE0": 1.56, "HISS": 1.71, "HSE06, relaxed": 1.5}, {"member": "cell 5, site 123 (InGa2)", "note": "Its own metals are InGa.", "r²SCAN": 2.3, "HSE06": 2.14, "DD-PBE0": 2.13, "HISS": 2.09, "HSE06, relaxed": 2.14}, {"member": "cell 5, site 78 (InGaZn2)", "note": "Its own metals are GaZn2.", "r²SCAN": 1.97, "HSE06": 2.05, "DD-PBE0": 2.09, "HISS": 2.19, "HSE06, relaxed": 2.05}, {"member": "cell 6, site 122 (Ga2Zn2)", "note": "Its own metals are GaZn2.", "r²SCAN": 0.83, "HSE06": 0.83, "DD-PBE0": 0.85, "HISS": 0.91, "HSE06, relaxed": 0.83}, {"member": "cell 6, site 134 (Ga2Zn)", "r²SCAN": 2.08, "HSE06": 2.12, "DD-PBE0": 2.12, "HISS": 2.21, "HSE06, relaxed": 2.12}, {"member": "cell 7, site 80 (In2Ga)", "note": "Its own metals are In2.", "r²SCAN": 2.06, "HSE06": 2.08, "DD-PBE0": 2.1, "HISS": 2.2, "HSE06, relaxed": 2.08}, {"member": "cell 8, site 108 (GaZn3)", "note": "Its own metals are GaZn2. It starts from a lower form than the first search's, into which it settled.", "r²SCAN": 1.09, "HSE06": 1.11, "DD-PBE0": 1.11, "HISS": 1.09, "HSE06, relaxed": 1.1}]}]}